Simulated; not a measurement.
{"defect": "H in place of O", "place": "1.8 Å from the electrode's outer plane at interface 1", "stack": "monoclinic HfO₂(010) between W(110) electrodes with 5.6 more O per nm²", "series": ["H in place of O, in a stack of monoclinic HfO₂(010) between W(110) electrodes with 5.6 more O per nm², by its depth", "Impurities in place of O at interface 1, in a stack of monoclinic HfO₂(010) between W(110) electrodes with 5.6 more O per nm², by the element", "H in place of O at the interface, for monoclinic HfO₂ between electrodes, by the electrode"], "model": "The clean cell has 255 atoms and an area of 107 Å², with sides of 10.6 and 10.2 Å. It repeats the electrode and the oxide with no vacuum, so it's a shorted capacitor with two interfaces, whose outer planes of metal are 21.5 Å apart. The electrode is 5 atomic planes of bcc W(110). It's strained by +1.9% and −1.6% in the plane, to fit the oxide, which has r²SCAN's lattice. The oxide has 6 O atoms beyond its formula for each interface. From interface 1 to 2, its planes of 8 cations have 14, 16, 16, 16, 16, 16, 16 and 14 O atoms before, between and after them. The learned potential PET-MAD annealed its faces from 2200 K, with springs that kept the electrode whole and the layers from mixing. r²SCAN took the lowest of 3 such stacks, tried 28 local disturbances on it (none of the last round lowered it by over 0.06 eV), and relaxed its atoms and period. It is one model, and a real interface has many structures.", "method": "Plane-wave PAW DFT, with waves that fade out about a cutoff of 510 eV and end at 561, a shifted 2×2×1 k-mesh and 0.2 eV of Gaussian smearing, extrapolated to none. The meta-GGA r²SCAN relaxed all the atoms. The screened hybrid HSE06, the meta-GGA LAK and the GGA PBEsol are single points on its structures. Each functional's last run had a search for lower electronic states, and a free spin unless a note says otherwise. A hybrid gives the oxide the widest gap of these, and is the least suited to the metal. The learned potential PET-MAD relaxed 14 starts at this site. r²SCAN relaxed 3 of the resulting forms. Before r²SCAN's lowest form was chosen, another learned potential relaxed 64 distortions of the best so far, and r²SCAN relaxed 2 of the new forms that it gave. The lattice is the clean stack's. Every formation energy includes r²SCAN's step to a 4×4×1 mesh, which is −0.07 eV. The oxide's band edges are its bulk's in the same functional, lined up by the potential at its inner atoms. The cell is neutral, so any charge on the defect comes from the electrodes, whose Fermi level sets it. Every value is for this cell's 9.4 × 10¹³ defects per cm², with no correction to a lone defect. Inside the oxide that density favours smaller charges, lowers a positive defect's levels and raises a negative one's. No value has vibrations or temperature.", "known_errors": "Against 10 measured barriers for electrons, in stacks with stoichiometric interfaces, HSE06 was 1.34 eV off on average (42% of their size), mostly too low. That failed our check, as it did no better between like cases than predicting no change. Against 8 measured barriers for electrons, in stacks with oxidised interfaces, HSE06 was 0.80 eV off on average (25% of their size), mostly too low. That failed our check, as it did no better between like cases than predicting no change. A defect's shift of the barrier had the measured sign in 9 of 9 cases in HSE06, as a median over sites, though 7 of those medians were under 0.1 eV. No formation energy or size of a shift was checked. Where this model's barriers differ from a real gate's, a defect inside the oxide can take another charge there, and its energy differs by about its charge times that. In r²SCAN, doubling the cell's area (at one k-point) lowered the formation energies of charged defects inside the oxide by 0.07 to 0.21 eV in HfO₂ (four cases, averaging 3.5% of their mean size) and by 0.4 to 0.5 eV in SiO₂ (three, 23%). It moved two in amorphous Al₂O₃ by −0.1 and +0.7 eV, the second of which had rebuilt the small cell's glass, and two at an interface by up to 0.06 eV. A harder search, from other random starts, agreed within 0.02 eV in 22 of 23 sampled cases, and lowered one O vacancy in a glass by 1.4 eV (23%). Both used only PET-MAD. Further starts from another learned potential lowered 5 of 50 cases by over 0.1 eV, by a median of 0.4 eV (19%) and up to 4.8, and the method says whether this case had those. No search annealed, so a lower form can still be missed, above all in a glass.", "notes": ["In r²SCAN the bonding also changed over 5 Å from the defect (W65–O246), which is particular to this model, and the bands' shifts include that dipole. Atoms there moved by up to 0.7 Å, so in another cell the energy could differ by half an eV or more.", "The barrier's shift is this form's, and not the defect's in general. In r²SCAN another form, in which no atom has left its site, is 0.24 eV higher, and at this cell's density shifts it by −0.02 eV instead of +0.28."], "conventions": "A formation energy exchanges atoms with H₂ molecules and O₂ molecules. Edges and peaks count from the Fermi level, and the near atoms' places from the defect, with z rising through the oxide from interface 1 to 2. The barrier runs from the Fermi level to the oxide's conduction edge. The bands' shift fades towards a far electrode because the two are shorted. The barrier's shift follows that of the bands back to the nearer interface, and a positive one raises the electrode's effective work function. A peak is one in the density of Kohn–Sham states on the oxide's atoms near the defect, between −5 and +2.8 eV, and isn't a charge transition level. An orbital of both spins that lay wholly on those atoms would count as two states.", "the_site_in_the_clean_stack_in_r²SCAN": [{"atom": "O79", "bonds_angstrom": ["Hf 2.10", "Hf 2.13", "W 2.14", "W 2.28"], "bader_charge": -1.32}], "formation_energy_eV": {"HSE06": 4.08, "LAK": 4.03, "r²SCAN": 4.11, "PBEsol": 3.84}, "electron_barrier_of_the_clean_interface_eV": {"HSE06": 1.46, "LAK": 1.19, "r²SCAN": 1.08, "PBEsol": 0.84}, "shift_of_that_barrier_eV": {"HSE06": 0.32, "LAK": 0.3, "r²SCAN": 0.28, "PBEsol": 0.24}, "agreement_of_the_functionals": {"formation_energy": "the same sign in all, with a spread of 0.27 eV, or 7% of its mean size", "shift_of_the_barrier": "the same sign in all, with a spread of 0.08 eV, or 28% of its mean size"}, "relaxed_structure": {"r²SCAN": {"bonds_angstrom": {"H256": {"W68": 1.87, "Hf88": 2.07, "Hf87": 2.21}}, "new_bonds_between_host_atoms_angstrom": {"W65–O246": 2.22, "O81–Hf87": 2.13}, "broken_bonds_angstrom": {"W63–O81": 3.39, "W67–O81": 3.2, "W68–O80": 2.98, "W72–O77": 3.11}, "largest_move_of_a_host_atom_angstrom": {"within 5 Å": 1.23, "beyond": 0.71}, "near_atoms_angstrom": {"H256": [0.0, 0.0, 0.0], "W68": [0.33, -0.07, -1.84], "Hf88": [0.97, -1.16, 1.42], "Hf87": [-1.65, 1.06, 1.01], "O245": [-0.31, 2.42, 0.03], "O102": [-0.29, 0.22, 2.48], "O81": [-2.57, -0.73, 0.3], "O80": [2.64, -0.58, -0.02], "W72": [-2.23, -0.74, -1.67], "O247": [0.73, -2.79, 0.24], "O93": [-0.79, -2.17, 2.13], "W75": [0.26, -2.67, -1.72], "W69": [0.8, 2.67, -1.72], "W73": [-1.87, 2.09, -1.78], "O76": [2.52, 2.14, -0.41], "O98": [2.34, 0.24, 2.42], "O77": [-3.12, 1.84, -0.19]}}}, "other_minima_without_the_electronic_search": {"r²SCAN": [{"eV_higher": 0.24, "bonded_to": "two Hf and one W"}, {"eV_higher": 1.32, "bonded_to": "one Hf and one W"}]}, "electrons": {"HSE06": {"oxide_edges_nearest_the_defect_in_the_clean_stack_eV": {"valence": -4.23, "conduction": 1.46}, "those_edges_as_the_layer_of_defects_shifts_them_eV": {"valence": -3.99, "conduction": 1.69}, "peaks_that_it_adds_in_that_gap": "none found", "bader_electrons_gained_by_the_electrode": 0.78, "bader_charges": {"H256": -0.59, "W68": 0.2, "Hf88": 2.7, "Hf87": 2.65}, "their_changes_from_the_clean_stack": {"W68": -0.26, "Hf88": -0.05, "Hf87": -0.09}, "spin_on_the_near_atoms_muB": 0.0, "shift_of_the_oxide's_bands_eV_by_distance_from_that_interface": {"5 Å": 0.23, "8 Å": 0.21, "11 Å": 0.15, "14 Å": 0.09, "17 Å": 0.04}}, "LAK": {"oxide_edges_nearest_the_defect_in_the_clean_stack_eV": {"valence": -3.62, "conduction": 1.19}, "those_edges_as_the_layer_of_defects_shifts_them_eV": {"valence": -3.39, "conduction": 1.41}, "peaks_that_it_adds_in_that_gap": [{"eV": -0.56, "state": "filled", "states_on_the_near_atoms": 0.4, "mostly_on": ["H256", "O77", "O81", "Hf87"]}], "bader_electrons_gained_by_the_electrode": 0.78, "bader_charges": {"H256": -0.63, "W68": 0.22, "Hf88": 2.71, "Hf87": 2.67}, "their_changes_from_the_clean_stack": {"W68": -0.23, "Hf88": -0.05, "Hf87": -0.08}, "spin_on_the_near_atoms_muB": 0.0, "shift_of_the_oxide's_bands_eV_by_distance_from_that_interface": {"5 Å": 0.22, "8 Å": 0.2, "11 Å": 0.14, "14 Å": 0.08, "17 Å": 0.04}}, "r²SCAN": {"oxide_edges_nearest_the_defect_in_the_clean_stack_eV": {"valence": -3.5, "conduction": 1.08}, "those_edges_as_the_layer_of_defects_shifts_them_eV": {"valence": -3.3, "conduction": 1.28}, "peaks_that_it_adds_in_that_gap": [{"eV": -0.54, "state": "filled", "states_on_the_near_atoms": 0.4, "mostly_on": ["H256", "O77", "Hf87", "O81"]}], "bader_electrons_gained_by_the_electrode": 0.78, "bader_charges": {"H256": -0.59, "W68": 0.19, "Hf88": 2.65, "Hf87": 2.61}, "their_changes_from_the_clean_stack": {"W68": -0.25, "Hf88": -0.05, "Hf87": -0.08}, "spin_on_the_near_atoms_muB": 0.0, "shift_of_the_oxide's_bands_eV_by_distance_from_that_interface": {"5 Å": 0.2, "8 Å": 0.18, "11 Å": 0.13, "14 Å": 0.08, "17 Å": 0.03}}, "PBEsol": {"oxide_edges_nearest_the_defect_in_the_clean_stack_eV": {"valence": -3.14, "conduction": 0.84}, "those_edges_as_the_layer_of_defects_shifts_them_eV": {"valence": -2.96, "conduction": 1.01}, "peaks_that_it_adds_in_that_gap": [{"eV": -0.5, "state": "filled", "states_on_the_near_atoms": 0.4, "mostly_on": ["H256", "O77", "Hf87", "O81"]}], "bader_electrons_gained_by_the_electrode": 0.75, "bader_charges": {"H256": -0.54, "W68": 0.16, "Hf88": 2.53, "Hf87": 2.48}, "their_changes_from_the_clean_stack": {"W68": -0.27, "Hf88": -0.06, "Hf87": -0.1}, "spin_on_the_near_atoms_muB": 0.0, "shift_of_the_oxide's_bands_eV_by_distance_from_that_interface": {"5 Å": 0.17, "8 Å": 0.16, "11 Å": 0.11, "14 Å": 0.07, "17 Å": 0.03}}}, "run_times": ["search of the defect's forms with the learned potential PET-MAD (255 atoms): 167 s on 16 vCPUs (AMD EPYC).", "relaxation with r²SCAN, 7 runs (255 atoms): 265 to 1,209 s each on 16 vCPUs (AMD EPYC, Intel Xeon).", "single point with r²SCAN, 4 runs (255 atoms): 250 to 1,149 s each on 32 vCPUs (AMD EPYC, Intel Xeon).", "relaxations with a learned potential, and not DFT (255 atoms): 29 s on one shared H100.", "single point with HSE06, 2 runs (255 atoms): 220 to 271 s each on one H200.", "single point with LAK, 2 runs (255 atoms): 1,233 to 2,077 s each on 32 vCPUs (AMD EPYC, Intel Xeon).", "single point with PBEsol, 2 runs (255 atoms): 559 to 725 s each on 32 vCPUs (AMD EPYC, Intel Xeon)."]}